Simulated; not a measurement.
{"formula": "BaF2", "space_group": "Fm-3m", "property": "point defect", "of": {"defect": "Mn on Ba's site"}, "method": {"name": "HSE06 supercell at one k-point, with the atoms held where r²SCAN left them after a search in PBEsol, and corrected for its size", "program": "VASP 6.6.1, with our DFT code for the band gap and the permittivities, and pydefect 0.10.1 for the correction", "known_error": "Twelve levels of V to Ni in five semiconductors, none an oxide or halide, lay 0.2 eV too near the valence band on average and up to 0.75."}, "notes": ["The remaining notes are on the crystal's structure and ground state.", "The gap of a halide in r²SCAN is typically 25 to 35% too narrow, by our tests."], "caution": "Some of these results are doubtful; see the notes after them.", "values": {"stable_charges": null, "transition_levels": null}, "structure": {"cell": {"a": 6.194}, "sites": [["Ba", "4a", 0, 0, 0], ["F", "8c", 0.25, 0.25, 0.25]], "relaxed_in": "r²SCAN", "starting_structure": "a measured one from the Crystallography Open Database"}, "ground_state": {"method": "r²SCAN", "program": "our DFT code", "energy_above_hull_meV_per_atom": 0, "magnetic_order": "none"}, "notes_on_the_results": {"notes": ["Charges from +3 to −3 were calculated, in a supercell of 48 atoms whose images lie 10.7 Å apart. There, at one mean-value k-point, away from Γ, VASP relaxed 44 defect structures with PBEsol, and then, with r²SCAN, the best at each charge that the defect held. A relaxation stops, often at its first step in the second functional, once it is predicted to gain under 4 meV more in the first or 8 meV in the second, and that gain is counted. One that runs out of steps may have up to 50 meV left. The size correction (after Kumagai and Oba) uses a static permittivity of 7.7.", "VASP then ran HSE06 on seven of the defect's structures and on the perfect cell, with the atoms held. Those are the states that were stable in r²SCAN or might become so, with any other spin that lay lowest in PBEsol but that neither of the two could hold, and the hybrid hasn't tested any other charge. The valence-band top is the perfect cell's highest level, moved by r²SCAN's step from its k-point to the true top, and the gap of 8.8 eV is HSE06's by our DFT code.", "Its levels in HSE06 aren't settled, since not every run finished soundly.", "Counting from the valence-band top, the study from r²SCAN's energies, in the same gap, has (+3/+2) at 0.18 eV; (+2/+1) at 2.87 eV; (+1/0) at 3.67 eV; (0/−1) at 7.60 eV; (−1/−2) at 7.92 eV; (−2/−3) at 8.72 eV.", "These further numbers aren't settled. By HSE06's own states, at +2, +1, 0, −1, −2 and −3, (+2/+1) lies 2.24 eV above the valence-band top, (+1/0) lies 3.35 eV above the valence-band top, (0/−1) lies 0.96 eV below the conduction-band bottom and (−1/−2) lies 0.78 eV below the conduction-band bottom."]}, "run_times": {"this_property": ["Our DFT code, r²SCAN single point (3 atoms, 6×6×6 k-mesh): 4 s on 4 vCPUs (AMD EPYC).", "Our DFT code, HSE06 single point with band energies (3 atoms, 5×5×5 k-mesh, bands at 2 k-points): 8 s on 16 vCPUs (AMD EPYC).", "Our DFT code, r²SCAN single point with band energies (3 atoms, 7×7×7 k-mesh, bands at 4 k-points): 4 s on 4 vCPUs (AMD EPYC).", "Our DFT code, r²SCAN DFPT Γ-point phonons, permittivity and Born charges with their ground state (3 atoms, 6×6×6 k-mesh, further k-points of its own for the field's response): 9 s on 4 vCPUs (AMD EPYC).", "pydefect, finite-size charge corrections, 48 runs: 2 to 3 s each on 4 vCPUs, summing to 1.8 min.", "Its runs, timed or not, include those on the perfect crystal, and the semilocal search for the defect's structures."]}}